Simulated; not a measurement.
{"molecule": "AsH2(NHMe)", "what": "How (methylamino)arsine ionises, takes up an electron and breaks into ions, in the gas", "formula": "CH6AsN", "ligands": {"NHMe": "methylamido"}, "about": "Each species is calculated as one molecule in vacuum, in its lowest form found. Molecules are chosen to fill series, and some have never been made.", "series": ["The ions of MH2(NHMe), in the gas", "The ions of As(NHMe)X2, in the gas", "The ions of AsH2X, in the gas", "The ions of AsH₃₋ₙ(NHMe)ₙ, in the gas", "Ions by the loss of H from MH2(NHMe), in the gas", "Ions by the loss of X from As(NHMe)X2, in the gas", "Ions by the loss of H from AsH2X, in the gas", "Ions by the loss of H from AsH₃₋ₙ(NHMe)ₙ, in the gas", "Ions by the loss of NHMe from MH2(NHMe), in the gas", "Ions by the loss of NHMe from As(NHMe)X2, in the gas", "Ions by the loss of X from AsH2X, in the gas", "Ions by the loss of NHMe from AsH₃₋ₙ(NHMe)ₙ, in the gas"], "method": {"program": "PySCF 2.15.1, with density fitting. Our own code converges most of its orbitals, by direct minimisation, moves the atoms, and does some of its sums in a faster order.", "structures": "Relaxed in ωB97X-D3(BJ) and def2-TZVP (def2-SVP on C and H past 12 atoms), with core potentials beyond Kr, and with diffuse s and p functions for an anion. Differences of its forces gave the harmonic vibrations. Hirshfeld's charges and spins rest on spherical, spin-restricted Hartree–Fock atoms in their ground configurations, with fractional fillings.", "search": "A neutral's shapes, conformers and spins were searched with the learned potential OrbMol-v2, and then with DFT. Each ion was relaxed in its likely spins, first in def2-SVP, from the neutral's structure, from forms that the potential proposed and, with up to 8 atoms, from stretched and bent ones. It's the lowest form that any start reached, even if its bonds changed. Other isomers weren't searched for, and may lie lower.", "energies": "Differences of single points on those structures, with all electrons and scalar relativity (X2C), in x2c-TZVPPall with diffuse s, p and d functions (on H, x2c-TZVPall with a diffuse s). Each electronic state is the lowest found in ωB97X-D3(BJ), and the other methods start from it. Open shells are unrestricted, and so is a singlet where that was found to lower it. The main method is ωB97M-V, whose VV10 term is added after convergence, and B2GP-PLYP is a double hybrid. Each species has the spin that is lowest in ωB97M-V, unless all three other functionals put another lower. PBE0, and r²SCAN more so, tend to spread a hole or an extra electron too widely, which makes such ions too stable. An anion counts only if it holds its electron, in ωB97M-V and at its own structure, since the energy of one that doesn't depends on the basis.", "CCSD(T)": "On BHandHLYP's determinant of the same state, in x2c-QZVPPall with diffuse s to f functions (on H, x2c-TZVPPall with diffuse s and p). The empty orbitals are cut to the natural ones with fillings over about 10⁻⁴, and MP2 adds the rest. The valence is correlated, with the outer core of groups 1 to 12 and the filled d shell of groups 13 and 14. It isn't extrapolated to a complete basis.", "shared_terms": "Every method's value includes the same spin–orbit shift, from two-component X2C with Boettger's screening, in a split-valence basis, with 30% exact and 70% non-collinear Slater exchange, whose spin part is scaled where a transition metal's spin would otherwise change. In tests that scaling itself lowered a state by up to 0.14 eV (2% of an ionisation energy), and which states had it isn't recorded. The shift can also miss much of a degenerate level's lowering, which matters most in small radicals of heavy metals. Adiabatic values and thresholds are for 0 K, with the same unscaled zero-point energies. Vertical ones have none. An affinity is positive where the anion lies below the neutral.", "neutrals_whose_search_was_refined_in_PBE0-D3(BJ)_in_dft": ["AsH2(NHMe)", "AsH2", "NHMe"]}, "checks_against_measurements": ["On 58 measured vertical ionisation energies of main-group molecules (all closed-shell, and mostly halides, hydrides and organics), ωB97M-V is off by a mean of 0.14 eV (1.3%), which passes the limit of 3% that was set beforehand, as do its trends. It had no case like this one, so this counts as unchecked.", "On 34 measured adiabatic ionisation energies of main-group molecules (mostly small hydrides, halides and alkyls, and none of Ga, In, Sn or Zn), ωB97M-V is off by a mean of 0.16 eV (1.6%), which passes the limit of 3% that was set beforehand, as do its trends. It had no case like this one, so this counts as unchecked.", "On 16 measured thresholds of dissociative ionisation (of halomethanes, three hydrides and three carbonyls), ωB97M-V is off by a mean of 0.25 eV (2.1%), which passes the limit of 3% that was set beforehand, as do its trends. It had no case like this one, so this counts as unchecked.", "Vertical affinities and the other thresholds have no check of their own."], "check_of_the_search": "120 of these molecules, of up to 25 atoms, were drawn at random and calculated again from other starts, with twice the search. Of 63 main-group ones, 59 kept their ionisation energies and adiabatic affinity within 0.05 eV (about 0.5% of an ionisation energy), and in 1 a value changed by over 0.2 eV or only one search found the ion. Of 57 with a transition metal, 54 kept their ionisation energies and adiabatic affinity within 0.05 eV (about 0.5% of an ionisation energy), and in none a value changed by over 0.2 eV or only one search found the ion.", "check_in_a_second_code": "Psi4 1.11 repeated ωB97M-V's single points for 56 small molecules drawn at random, from its own first guess and with no search for the electronic state. Of 99 adiabatic ionisation energies and affinities, 88 agree within 0.02 eV (about 0.2% of an ionisation energy, or 1% of an affinity), and 9 differ by over 0.1 eV. In 8 of those Psi4's total energies are the higher, as they would be if it stopped in a higher state. The median difference is 0.3 meV. ", "ionisation": {"vertical_ionisation_energy": {"eV": {"ωB97M-V": 9.12, "PBE0-D3(BJ)": 9.0, "r²SCAN-D4": 8.92, "B2GP-PLYP-D3(BJ)": 9.14, "CCSD(T)": 9.21}, "agreement": "They agree on its sign, and span 0.29 eV (3% of ωB97M-V's).", "of_which_eV": {"spin–orbit": 0.0}}, "adiabatic_ionisation_energy": {"eV": {"ωB97M-V": 8.23, "PBE0-D3(BJ)": 8.07, "r²SCAN-D4": 7.99, "B2GP-PLYP-D3(BJ)": 8.2, "CCSD(T)": 8.3}, "agreement": "They agree on its sign, and span 0.31 eV (4% of ωB97M-V's).", "of_which_eV": {"zero-point": -0.03, "spin–orbit": 0.0}}, "the_ion's_relaxation_from_the_neutral's_structure_in_ωB97M-V_eV": -0.87, "the_orbital_that_is_emptied_in_ωB97M-V": {"percent_on": {"N 2p": 73, "H 1s": 18}, "rms_radius_Å": 1.5, "without_that_electron_it_is_a": "doublet"}}, "attachment": {"notes": ["At the neutral's structure, AsH2(NHMe)⁻ isn't bound in these calculations, so no vertical affinity is given.", "No form of AsH2(NHMe)⁻ was found that holds its electron and lies less than 1 eV above AsH2(NHMe), in ωB97X-D3(BJ) and without zero-point energy."]}, "breaking": {"a_threshold_is": "The least energy that an electron has to bring, for two parts at rest in their lowest forms. An ion can appear later than that, since no barrier or rate of breaking is calculated, and attachment happens only at the molecule's resonances, which aren't calculated either. A negative threshold means that the step gives out energy. To break a bond into neutrals or an ion pair, an electron usually has to excite the molecule first, which can take several eV more than the energy given. Only the breaks that are listed were calculated, and another, such as one within a ligand or the loss of H2 or HX, may need less.", "breaks": [{"parts": [{"species": "AsH(NHMe)", "name": "hydrido(methylamido)arsenic", "spins": {"AsH(NHMe)": "doublet", "AsH(NHMe)⁺": "singlet", "AsH(NHMe)⁻": "singlet"}, "in_ωB97M-V_eV": {"adiabatic ionisation energy": 7.01, "adiabatic electron affinity": 0.85}}, {"species": "H", "name": "hydrogen atom", "spins": {"H": "doublet", "H⁺": "singlet", "H⁻": "singlet"}, "in_ωB97M-V_eV": {"adiabatic ionisation energy": 13.45, "adiabatic electron affinity": 0.76}}], "thresholds": [{"bond dissociation energy at 0 K": "AsH2(NHMe) → AsH(NHMe) + H", "eV": {"ωB97M-V": 2.87, "PBE0-D3(BJ)": 2.78, "r²SCAN-D4": 2.78, "B2GP-PLYP-D3(BJ)": 2.8, "CCSD(T)": 2.91}, "agreement": "They agree on its sign, and span 0.13 eV (5% of ωB97M-V's).", "of_which_eV": {"zero-point": -0.26, "spin–orbit": 0.0}}, {"dissociative ionisation": "e⁻ + AsH2(NHMe) → AsH(NHMe)⁺ + H + 2 e⁻", "eV": {"ωB97M-V": 9.88, "PBE0-D3(BJ)": 9.86, "r²SCAN-D4": 9.88, "B2GP-PLYP-D3(BJ)": 9.75, "CCSD(T)": 9.86}, "agreement": "They agree on its sign, and span 0.13 eV (1% of ωB97M-V's).", "of_which_eV": {"zero-point": -0.2, "spin–orbit": 0.0}, "dissociation_energy_of_AsH2(NHMe)⁺_into_these_in_ωB97M-V_eV": 1.65}, {"dissociative ionisation": "e⁻ + AsH2(NHMe) → AsH(NHMe) + H⁺ + 2 e⁻", "eV": {"ωB97M-V": 16.33, "PBE0-D3(BJ)": 16.42, "r²SCAN-D4": 16.39, "B2GP-PLYP-D3(BJ)": 16.38, "CCSD(T)": 16.51}, "agreement": "They agree on its sign, and span 0.18 eV (1% of ωB97M-V's).", "of_which_eV": {"zero-point": -0.26, "spin–orbit": 0.0}, "dissociation_energy_of_AsH2(NHMe)⁺_into_these_in_ωB97M-V_eV": 8.1}, {"dissociative attachment": "e⁻ + AsH2(NHMe) → AsH(NHMe)⁻ + H", "eV": {"ωB97M-V": 2.03, "PBE0-D3(BJ)": 2.0, "r²SCAN-D4": 2.02, "B2GP-PLYP-D3(BJ)": 2.02, "CCSD(T)": 2.01}, "agreement": "They agree on its sign, and span 0.03 eV (1% of ωB97M-V's).", "of_which_eV": {"zero-point": -0.29, "spin–orbit": 0.0}}, {"dissociative attachment": "e⁻ + AsH2(NHMe) → AsH(NHMe) + H⁻", "eV": {"ωB97M-V": 2.11, "PBE0-D3(BJ)": 2.2, "r²SCAN-D4": 2.11, "B2GP-PLYP-D3(BJ)": 2.29, "CCSD(T)": 2.19}, "agreement": "They agree on its sign, and span 0.18 eV (9% of ωB97M-V's).", "of_which_eV": {"zero-point": -0.26, "spin–orbit": 0.0}}, {"ion pair": "e⁻ + AsH2(NHMe) → AsH(NHMe)⁺ + H⁻ + e⁻", "eV": {"ωB97M-V": 9.12, "PBE0-D3(BJ)": 9.28, "r²SCAN-D4": 9.2, "B2GP-PLYP-D3(BJ)": 9.24, "CCSD(T)": 9.13}, "agreement": "They agree on its sign, and span 0.16 eV (2% of ωB97M-V's).", "of_which_eV": {"zero-point": -0.2, "spin–orbit": 0.0}}]}, {"parts": [{"species": "AsH2", "name": "arsenic dihydride", "spins": {"AsH2": "doublet", "AsH2⁺": "singlet", "AsH2⁻": "singlet"}, "in_ωB97M-V_eV": {"adiabatic ionisation energy": 9.31, "adiabatic electron affinity": 1.19}}, {"species": "NHMe", "name": "methylaminyl radical", "spins": {"NHMe": "doublet", "NHMe⁺": "singlet", "NHMe⁻": "singlet"}, "in_ωB97M-V_eV": {"adiabatic ionisation energy, to NHMe⁺ (rearranged)": 5.94, "adiabatic electron affinity": 0.39}, "notes": ["NHMe⁺ has 1 stretched or broken C–H bond (2.00 Å) and 1 new N–H contact at a bonding distance (1.02 Å).", "In the search's def2-SVP, the lowest form with the neutral's bonds is a triplet 3.9 eV higher, which may not be a minimum."]}], "thresholds": [{"bond dissociation energy at 0 K": "AsH2(NHMe) → AsH2 + NHMe", "eV": {"ωB97M-V": 2.49, "PBE0-D3(BJ)": 2.42, "r²SCAN-D4": 2.28, "B2GP-PLYP-D3(BJ)": 2.5, "CCSD(T)": 2.51}, "agreement": "They agree on its sign, and span 0.23 eV (9% of ωB97M-V's).", "of_which_eV": {"zero-point": -0.25, "spin–orbit": 0.0}}, {"dissociative ionisation": "e⁻ + AsH2(NHMe) → AsH2⁺ + NHMe + 2 e⁻", "eV": {"ωB97M-V": 11.8, "PBE0-D3(BJ)": 11.92, "r²SCAN-D4": 11.95, "B2GP-PLYP-D3(BJ)": 11.84, "CCSD(T)": 11.86}, "agreement": "They agree on its sign, and span 0.15 eV (1% of ωB97M-V's).", "of_which_eV": {"zero-point": -0.24, "spin–orbit": -0.01}, "dissociation_energy_of_AsH2(NHMe)⁺_into_these_in_ωB97M-V_eV": 3.57}, {"dissociative ionisation": "e⁻ + AsH2(NHMe) → AsH2 + NHMe⁺ (rearranged) + 2 e⁻", "eV": {"ωB97M-V": 8.43, "PBE0-D3(BJ)": 8.52, "r²SCAN-D4": 8.47, "B2GP-PLYP-D3(BJ)": 8.45, "CCSD(T)": 8.47}, "agreement": "They agree on its sign, and span 0.09 eV (1% of ωB97M-V's).", "of_which_eV": {"zero-point": -0.11, "spin–orbit": 0.0}, "dissociation_energy_of_AsH2(NHMe)⁺_into_these_in_ωB97M-V_eV": 0.21}, {"dissociative attachment": "e⁻ + AsH2(NHMe) → AsH2⁻ + NHMe", "eV": {"ωB97M-V": 1.3, "PBE0-D3(BJ)": 1.26, "r²SCAN-D4": 1.12, "B2GP-PLYP-D3(BJ)": 1.37, "CCSD(T)": 1.29}, "agreement": "They agree on its sign, and span 0.25 eV (19% of ωB97M-V's).", "of_which_eV": {"zero-point": -0.27, "spin–orbit": 0.0}}, {"dissociative attachment": "e⁻ + AsH2(NHMe) → AsH2 + NHMe⁻", "eV": {"ωB97M-V": 2.1, "PBE0-D3(BJ)": 2.15, "r²SCAN-D4": 2.03, "B2GP-PLYP-D3(BJ)": 2.14, "CCSD(T)": 2.08}, "agreement": "They agree on its sign, and span 0.12 eV (6% of ωB97M-V's).", "of_which_eV": {"zero-point": -0.3, "spin–orbit": 0.0}}, {"ion pair": "e⁻ + AsH2(NHMe) → AsH2⁻ + NHMe⁺ (rearranged) + e⁻", "eV": {"ωB97M-V": 7.24, "PBE0-D3(BJ)": 7.36, "r²SCAN-D4": 7.31, "B2GP-PLYP-D3(BJ)": 7.32, "CCSD(T)": 7.25}, "agreement": "They agree on its sign, and span 0.12 eV (2% of ωB97M-V's).", "of_which_eV": {"zero-point": -0.12, "spin–orbit": 0.0}}]}], "notes": ["In ωB97M-V the lowest dissociative ionisation here is e⁻ + AsH2(NHMe) → AsH2 + NHMe⁺ (rearranged) + 2 e⁻, at 8.43 eV. It's the lowest in the other methods too.", "Of the thresholds given, the lowest whose ion keeps its own bonds is e⁻ + AsH2(NHMe) → AsH(NHMe)⁺ + H + 2 e⁻, at 9.88 eV.", "In ωB97M-V the lowest dissociative attachment here is e⁻ + AsH2(NHMe) → AsH2⁻ + NHMe, at 1.30 eV. It's the lowest in the other methods too."]}, "structures": [{"species": "AsH2(NHMe)", "spin": "singlet", "in_ωB97X-D3(BJ)": {"parts": [{"part": "As", "count": 1, "Hirshfeld_charge_e": 0.16}, {"part": "H", "count": 1, "distances_Å": {"As–H": 1.52}, "Hirshfeld_charge_e": -0.02}, {"part": "H", "count": 1, "distances_Å": {"As–H": 1.534}, "Hirshfeld_charge_e": -0.04}, {"part": "NHMe", "count": 1, "distances_Å": {"As–N": 1.84}, "Hirshfeld_charge_e": -0.1}], "angles_degrees": {"H–As–H": [91], "H–As–N": [95, 100]}, "zero_point_energy_eV": 1.932, "atoms_Å": "As 0.000 0.000 0.000; H 0.332 0.095 1.480; H 1.446 0.335 -0.386; C 0.074 2.829 0.228; N -0.745 1.678 -0.121; H -0.510 3.748 0.124; H 0.985 2.922 -0.380; H 0.380 2.745 1.274; H -1.209 1.794 -1.011"}}, {"species": "AsH2(NHMe)⁺", "spin": "doublet", "⟨S²⟩_in_ωB97M-V": 0.76, "starts_relaxed": {"by the learned potential": 22, "by DFT": 2}, "in_ωB97X-D3(BJ)": {"parts": [{"part": "As", "count": 1, "Hirshfeld_charge_e": 0.47, "Hirshfeld_spin": 0.29}, {"part": "H", "count": 2, "distances_Å": {"As–H": 1.508}, "Hirshfeld_charge_e": 0.06, "Hirshfeld_spin": 0.05}, {"part": "NHMe", "count": 1, "distances_Å": {"As–N": 1.818}, "Hirshfeld_charge_e": 0.41, "Hirshfeld_spin": 0.62}], "angles_degrees": {"H–As–H": [102], "H–As–N": [98]}, "zero_point_energy_eV": 1.906, "atoms_Å": "As 0.000 0.000 0.000; H 1.436 -0.342 0.306; H -0.185 -0.608 -1.367; C 1.025 2.702 0.232; N 0.266 1.721 -0.523; H 0.345 3.368 0.774; H 1.603 3.304 -0.476; H 1.699 2.206 0.929; H -0.388 2.108 -1.200"}}], "run_times": ["ωB97X-D3(BJ) relaxations of a neutral species, with its vibrations, and its single points in four functionals and with spin–orbit coupling, and its ions at that structure, its Hartree–Fock orbitals and its dipole in small fields, in PySCF, 5 runs (1 to 9 atoms): 6 to 528 s each on 4 vCPUs (AMD EPYC).", "CCSD(T) in a quadruple-zeta basis, in PySCF, 14 runs (1 to 9 atoms): 4 to 238 s each on 4 vCPUs (AMD EPYC, Intel Xeon).", "search over the ions' shapes, conformers and spins, with the learned potential OrbMol-v2, 4 runs (3 to 9 atoms): 16 to 38 s each on 4 vCPUs (AMD EPYC).", "ωB97X-D3(BJ) relaxations of a cation, with its vibrations, and its single points in four functionals and with spin–orbit coupling, in PySCF, 5 runs (1 to 9 atoms): 4 to 386 s each on 4 vCPUs (AMD EPYC).", "ωB97X-D3(BJ) relaxations of an anion, in PySCF (9 atoms): 194 s on 4 vCPUs (AMD EPYC).", "search over shapes, conformers and spins, with the learned potential OrbMol-v2 (8 atoms): 21 s on 4 vCPUs (AMD EPYC).", "ωB97X-D3(BJ) relaxations of an anion, with its vibrations, and its single points in four functionals and with spin–orbit coupling, in PySCF, 4 runs (1 to 8 atoms): 4 to 530 s each on 4 vCPUs (AMD EPYC)."]}